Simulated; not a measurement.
{"subject": "Segregation of Mo in place of Si to the Σ5 (310)[001] symmetric tilt boundary of CoSi2 (fluorite)", "series": ["Guests in place of Si at the Σ5 (310)[001] symmetric tilt boundary of CoSi2 (fluorite), in which the guest changes", "Mo in place of Si at the grain boundaries of CoSi2 (fluorite), in which the boundary changes"], "method": "Plane-wave PAW r²SCAN, at a cutoff of 510 eV, with no spin–orbit coupling, zero-point energy or entropy. The periodic cell has 174 sites and one guest for every 0.89 nm² of the boundary, 8.4 Å from its images. Its size is fixed, and its second boundary, whose atoms are held, is 12.4 Å away. The learned potential PET-MAD proposed forms at the boundary from 142 starts. r²SCAN relaxed 6 of those forms, mostly the likeliest to be lowest. The perfect crystal, in a cell of 96 sites, was searched likewise. Throughout, the perfect crystal included, the guest replaces one Si atom. It may prefer another sort of site, which isn't compared here. A guest beside a vacancy wasn't tried, and a large one may lie lower there. Relaxations ran to 0.015 eV/Å, looser than the program's default, on 4 k-points with a Gaussian smearing of 0.25 eV. Each energy is a single point on 26 k-points, at a smearing of 0.15 eV, with a search for lower electronic states, extrapolated to no smearing. In those the program solves a few k-points and interpolates to the rest, which isn't its default, and the search's trials take a coarser mesh. The other cells' meshes are about as dense. The other methods are such single points on r²SCAN's lowest structures, scaled to their own volume of CoSi2: PBEsol (390 eV, lengths × 0.9993) and RPBE (390 eV, lengths × 1.0144). Neighbours are an element's atoms up to 1.25 times as far as its nearest. A segregation energy is a form's energy less that of the guest's lowest form in the perfect crystal, so a negative one means that the boundary binds it. Whether the guest would dissolve or precipitate isn't tested.", "known_errors": "In our tests on 6 cases in conducting compounds, twice the area moved the lowest segregation energy by 0.03 eV on average (3% of the mean size, and at most 0.05 eV), and the change in the work of separation by 0.02 eV on average (2% of the mean size, and at most 0.03 eV). Harder searches on other potentials found a form over 0.05 eV lower, in the bulk or at the boundary, in 1 of 20 random cases, and on the faces in 1 of 20. The wider cells were of NiAl, RuAl and TiN, the searches were in those, ZrN and TaN, and neither had a silicide or an antisite. ", "lab_check": "Too few measurements could be compared to pass or fail our segregation energies in conducting compounds. Against the only one, a loosely measured free energy in NiAl, r²SCAN bound the guest too strongly, by 438% of the measured size.", "clean_boundary": {"method": "r²SCAN", "crystal": "fluorite", "sigma": 5, "disorientation_deg": 36.87, "energy_J_m2": 1.29, "excess_volume_A": 0.22, "work_of_separation_J_m2": 3.41, "roomiest_hole_radius_A": 2.49, "roomiest_hole_radius_in_the_bulk_A": 2.3, "repeat_in_coincidence_cells": 2, "found_by": "A search of 6,984 trials on interatomic potentials, ranked by the learned PET-MAD, varied the grains' slide, the boundary's number of atoms and its repeat, at the crystal's composition. r²SCAN relaxed the lowest candidates, and this is the lowest of those that ended soundly, or the simplest that ties with it. Another form lies within 3% of its energy."}, "in_the_perfect_crystal": [{"form": "in place of Si", "r²SCAN": {"site_without_the_guest": {"neighbours": "4 Co at a mean 2.30 Å and 6 Si at a mean 2.66 Å", "Voronoi_volume_A3": 13.5}, "guest_to_neighbours_A": {"Co": [2.32, 2.32, 2.32, 2.32], "Si": [2.69, 2.69, 2.69, 2.69, 2.69, 2.69]}, "guest_Voronoi_volume_A3": 13.9, "largest_move_of_the_host_A": 0.04, "guest_Bader_charge_e": 0.8, "guest_Hirshfeld_moment_muB": 0.0}, "PBEsol": {"guest_Hirshfeld_moment_muB": 0.0}, "RPBE": {"guest_Hirshfeld_moment_muB": 0.0}}], "at_the_boundary": [{"form": "in place of Si, 0.8 Å from the plane", "such_places_per_nm2": 1.12, "r²SCAN": {"site_without_the_guest": {"neighbours": "3 Co at a mean 2.26 Å and 5 Si at a mean 2.59 Å", "Voronoi_volume_A3": 13.5}, "guest_off_that_site_A": 1.29, "guest_to_neighbours_A": {"Si": [2.42, 2.5, 2.53, 2.54, 2.55, 2.86, 2.93, 2.97], "Co": [2.58, 2.76, 2.79, 2.86, 3.02]}, "guest_Voronoi_volume_A3": 14.1, "largest_move_of_the_host_A": 0.54, "guest_Bader_charge_e": 0.48, "guest_Hirshfeld_moment_muB": 0.0, "segregation_energy_eV": -0.9}, "PBEsol": {"guest_Hirshfeld_moment_muB": 0.0}, "RPBE": {"guest_Hirshfeld_moment_muB": 0.0}}, {"form": "in place of Si, 0.8 Å from the plane", "such_places_per_nm2": 1.12, "r²SCAN": {"site_without_the_guest": {"neighbours": "4 Co at a mean 2.29 Å and 3 Si at a mean 2.51 Å", "Voronoi_volume_A3": 13.7}, "guest_off_that_site_A": 1.43, "guest_to_neighbours_A": {"Si": [2.44, 2.46, 2.49, 2.55, 2.56, 2.68, 3.03], "Co": [2.61, 2.77, 2.8, 2.84, 2.9, 3.09]}, "guest_Voronoi_volume_A3": 14.0, "largest_move_of_the_host_A": 0.36, "guest_Bader_charge_e": 0.48, "guest_Hirshfeld_moment_muB": 0.0, "segregation_energy_eV": -0.48}}, {"form": "off its site, on the plane, with one Si site (the tightest) left empty 2.4 Å away", "such_places_per_nm2": 1.12, "r²SCAN": {"site_without_the_guest": {"neighbours": "4 Co at a mean 2.26 Å and 5 Si at a mean 2.59 Å", "Voronoi_volume_A3": 12.8}, "guest_off_that_site_A": 2.43, "guest_to_neighbours_A": {"Si": [2.51, 2.51, 2.51, 2.53, 2.57, 2.59, 2.63, 2.65], "Co": [2.76, 2.82, 2.85, 2.86, 2.93, 3.05]}, "guest_Voronoi_volume_A3": 13.2, "largest_move_of_the_host_A": 0.27, "guest_Bader_charge_e": 0.5, "guest_Hirshfeld_moment_muB": 0.0, "segregation_energy_eV": -0.26}}, {"form": "off its site, on the plane, with one Si site left empty 2.4 Å away", "such_places_per_nm2": 1.12, "r²SCAN": {"site_without_the_guest": {"neighbours": "4 Co at a mean 2.28 Å and 5 Si at a mean 2.60 Å", "Voronoi_volume_A3": 13.0}, "guest_off_that_site_A": 2.38, "guest_to_neighbours_A": {"Si": [2.5, 2.51, 2.51, 2.54, 2.56, 2.57, 2.61, 2.74], "Co": [2.78, 2.83, 2.83, 2.86, 2.93, 3.1]}, "guest_Voronoi_volume_A3": 13.3, "largest_move_of_the_host_A": 0.23, "guest_Bader_charge_e": 0.5, "guest_Hirshfeld_moment_muB": 0.0, "segregation_energy_eV": -0.17}}, {"form": "off its site, 3.3 Å from the plane, with one Si site (the roomiest) left empty 2.4 Å away", "such_places_per_nm2": 1.12, "r²SCAN": {"site_without_the_guest": {"neighbours": "1 Co at a mean 2.18 Å and 6 Si at a mean 2.53 Å", "Voronoi_volume_A3": 15.0}, "guest_off_that_site_A": 2.43, "guest_to_neighbours_A": {"Si": [2.37, 2.37, 2.38, 2.38, 2.59, 2.6, 2.62, 2.64], "Co": [2.72, 2.72, 2.72, 2.74, 2.86]}, "guest_Voronoi_volume_A3": 12.1, "largest_move_of_the_host_A": 0.2, "guest_Bader_charge_e": 0.12, "guest_Hirshfeld_moment_muB": 0.0, "segregation_energy_eV": -0.06}}, {"form": "off its site, on the plane, with one Si site left empty 2.7 Å away", "such_places_per_nm2": 1.12, "r²SCAN": {"site_without_the_guest": {"neighbours": "4 Co at a mean 2.36 Å and 6 Si at a mean 2.64 Å", "Voronoi_volume_A3": 13.5}, "guest_off_that_site_A": 2.66, "guest_to_neighbours_A": {"Si": [2.5, 2.5, 2.5, 2.53, 2.54, 2.56, 2.57, 2.68], "Co": [2.8, 2.82, 2.88, 2.88, 2.95, 3.21]}, "guest_Voronoi_volume_A3": 13.1, "largest_move_of_the_host_A": 0.58, "guest_Bader_charge_e": 0.46, "guest_Hirshfeld_moment_muB": 0.0, "segregation_energy_eV": -0.04}}], "lowest_form": {"segregation_energy_eV": {"r²SCAN": -0.9, "PBEsol": -0.82, "RPBE": -0.75}, "agreement": "The methods agree on the sign. In r²SCAN, PBEsol and RPBE the boundary binds the guest. They span 0.15 eV, or 17% of the largest."}, "cohesion": {"method": "The cell is parted at a weak cut, though not the weakest, by 13 Å of vacuum, with a dipole correction, and relaxed. The change in the work of separation is the guest's energy on the faces less that in its lowest form at the boundary (Rice and Wang's measure), so a positive one strengthens it and a negative one embrittles it. This is ideal brittle parting, with no plasticity, and it matters only as far as the guest gathers there. r²SCAN relaxed 3 of the potential's forms on the faces.", "lab_check": "Too few measurements could be compared to pass or fail our changes to cohesion in conducting compounds. r²SCAN had the right sign for 0 of 2 guests that mechanical tests find to strengthen NiAl's boundaries, or for 2 of 2 with the guest left where the cut finds it. No other compound was checked.", "doubts": ["Some of these results are doubtful; see the notes after them."], "with_the_guest_in_its_lowest_form_on_or_just_under_either_face": {"form": "2.2 Å beneath the outermost plane of a face, with one Si site left empty 2.3 Å away", "r²SCAN": {"site_without_the_guest": {"neighbours": "4 Si at a mean 2.47 Å"}, "guest_off_that_site_A": 2.27, "guest_to_neighbours_A": {"Si": [2.41, 2.42, 2.46, 2.46, 2.72, 2.72, 2.74, 2.74], "Co": [2.71, 2.74, 2.74, 2.77, 3.05]}, "guest_Voronoi_volume_A3": 13.9, "largest_move_of_the_host_A": 0.39, "guest_Bader_charge_e": 0.35, "guest_Hirshfeld_moment_muB": 0.0, "change_in_work_function_eV": -0.12, "segregation_energy_eV": -2.02}, "PBEsol": {"guest_Hirshfeld_moment_muB": 0.0}, "RPBE": {"guest_Hirshfeld_moment_muB": 0.0}, "change_in_work_of_separation_eV_per_guest": {"r²SCAN": -1.12, "PBEsol": -1.34, "RPBE": -1.12}, "at_this_coverage": {"r²SCAN": {"J_m2": -0.2, "percent_of_the_clean_work": -5.9}}, "agreement": "The methods agree on the sign. In r²SCAN, PBEsol and RPBE it lowers the work of this parting, which may not be the easiest. They span 0.22 eV, or 16% of the largest."}, "with_the_guest_left_where_that_cut_finds_it": {"form": "in the outermost plane of a face that ends in Co and Si, with one Si site left empty on the other face", "r²SCAN": {"site_without_the_guest": {"neighbours": "2 Co at a mean 2.25 Å and 3 Si at a mean 2.55 Å"}, "guest_to_neighbours_A": {"Si": [2.37, 2.43, 2.5, 2.54, 2.57], "Co": [2.56, 2.72, 2.88]}, "largest_move_of_the_host_A": 0.57, "guest_Bader_charge_e": 0.27, "guest_Hirshfeld_moment_muB": 0.43, "change_in_work_function_eV": -0.3, "segregation_energy_eV": -0.27}, "PBEsol": {"guest_Hirshfeld_moment_muB": 0.0}, "RPBE": {"guest_Hirshfeld_moment_muB": 0.0}, "change_in_work_of_separation_eV_per_guest": {"r²SCAN": 0.63, "PBEsol": 0.65, "RPBE": 0.57}, "at_this_coverage": {"r²SCAN": {"J_m2": 0.11, "percent_of_the_clean_work": 3.3}}, "agreement": "The methods agree on the sign. In r²SCAN, PBEsol and RPBE it raises the work of this parting, which isn't the easiest. They span 0.08 eV, or 12% of the largest."}, "notes_on_the_results": {"doubts": ["Relaxed again without the guest, the host of the lowest form on the faces ends in another form, 0.20 eV below the clean parted cell in r²SCAN. The guest's energies there count from that host. If it takes that form only once the guest has gone, they're too high by as much.", "In r²SCAN and RPBE, on the faces, the cell without the guest is magnetic, which may be an artefact.", "So its faces are metastable, and the value of a guest that disturbs them is unsure by up to about 0.6 eV."]}}, "structure": {"about": "The lowest form at the boundary, relaxed in r²SCAN, in Å, from the guest outwards. The boundary is normal to z.", "cell": [[10.631, 0.0, 0.0], [0.0, 8.405, 0.0], [0.0, 0.0, 24.816]], "atoms": "Mo 0.00 0.00 0.00; Si -1.03 -1.85 1.18; Si -0.74 2.12 -1.09; Si 1.64 -1.57 1.13; Si -2.53 0.01 0.25; Si -1.05 1.04 2.08; Co 0.23 -2.46 -0.76; Co 2.71 0.35 0.41; Co 0.33 2.57 1.04; Si 1.56 0.98 2.18; Co 0.22 -0.75 2.76; Si -1.01 -1.17 -2.49; Si 1.75 2.20 -0.96; Co -2.34 0.62 -1.81; Si 1.51 -1.33 -2.66; Co 2.76 0.40 -2.04; Si -1.05 1.25 -3.65; Co 0.38 2.89 -2.87; Si 1.56 1.17 -3.75; Si 1.51 -4.04 0.38; Co -2.66 3.26 -1.09; Si -1.14 -4.19 0.37; Si -3.85 -1.67 1.22; Co 0.19 -0.55 -4.42; Si -3.82 0.97 2.10; Si -1.02 -3.83 -2.10; Si -1.08 -2.43 3.72; Co -2.43 -3.29 2.04; Si 4.16 -1.50 1.19; Si -1.05 3.45 2.86; Si 1.56 -3.82 -2.04; Si 4.55 -0.09 -0.75; Si -3.69 -1.15 -2.60; Si -1.07 0.07 4.53; Si -4.25 1.70 -0.89; Si 1.58 -2.41 3.68; Co -2.40 1.77 3.68; Si 4.20 0.99 2.03; Si 1.57 3.47 2.86; Co 4.15 2.17 -0.93; Co 2.90 -3.26 1.94; Si 1.57 0.08 4.54; Co 2.91 1.82 3.75; Co -2.32 -2.80 -3.60; Si 4.20 -1.31 -2.79; Si -3.65 1.26 -3.62; Co 2.93 -3.01 -3.56; Si -3.83 -3.99 0.40; Si -3.83 -3.56 -2.07; Co -5.15 -2.18 -0.73; Si 4.26 1.31 -3.50; Co -5.02 2.63 1.16; Si -3.76 -2.42 3.73; Si -3.77 3.45 2.89; Si -3.75 0.09 4.55; Co -5.11 -0.75 2.87; Si -1.05 -2.16 -5.40; Si 1.61 -2.14 -5.29; Si 4.25 -4.16 0.37; Si -1.03 3.78 -4.51; Si -1.06 2.61 5.37; Co -2.40 -1.59 5.38; Si 4.20 -2.44 3.71; Co 0.27 -4.09 4.53; Si 1.63 3.75 -4.56; Si 4.28 -3.91 -1.99; Si 4.24 3.47 2.87; Co -2.37 2.11 -5.33; Si 4.22 0.11 4.56; Si 1.58 2.63 5.43; Si -1.06 0.38 -6.15; Co 0.25 0.91 6.21; Co 2.89 -1.59 5.40; Si 1.58 0.35 -6.13; Co -4.90 2.97 -2.80; Co 2.96 2.05 -5.30; Co -5.02 -0.43 -4.36; Si -3.72 -2.09 -5.30; Si -3.66 3.82 -4.49; Si -3.75 2.60 5.37; Si 4.26 -2.12 -5.27; Si -1.06 -3.27 6.24; Si -1.05 -0.78 7.06; Si -3.72 0.41 -6.14; Si 4.30 3.73 -4.48; Si 1.58 -3.28 6.27; Co 0.28 -3.82 -6.20; Si 1.60 -0.73 7.11; Si 4.23 2.63 5.43; Si 4.30 0.37 -6.12; Co -2.40 -1.29 -7.01; Co 2.94 -1.29 -6.98; Si -1.06 2.91 -7.05; Si 1.60 2.86 -6.98; Co 0.27 1.20 -7.83; Co -5.09 -4.10 4.56; Si -3.74 -3.27 6.23; Si -3.73 -0.75 7.04; Co -5.07 0.93 6.24; Si -1.12 1.71 7.87; Co -2.42 3.42 7.03; Si 4.24 -3.25 6.28; Si 1.52 1.79 7.91; Si 4.22 -0.74 7.08; Co 0.27 -2.41 7.98; Co 2.90 3.45 7.14; Si -3.72 2.92 -7.01; Si -1.07 -2.98 -7.87; Si 1.61 -2.97 -7.85; Si 4.29 2.90 -6.96; Si -1.07 -0.45 -8.69; Co -5.03 -3.79 -6.14; Si 1.62 -0.46 -8.69; Si -3.70 1.73 7.90; Co -2.40 -0.08 8.77; Si -3.71 -2.97 -7.83; Si 4.29 1.80 7.93; Co 2.92 0.18 8.85; Si 4.26 -2.97 -7.81; Co -5.05 1.23 -7.86; Si -3.71 -0.43 -8.67; Si -1.08 -4.11 8.66; Si 4.24 -0.46 -8.68; Co -5.01 -2.38 7.97; Co 0.27 -2.13 -9.55; Si -1.05 2.06 -9.52; Co -2.42 3.75 -8.74; Co 2.93 3.71 -8.62; Si 1.63 -1.54 9.59; Si 1.60 2.03 -9.51; Co 0.06 2.59 9.58; Si 1.56 -4.19 8.87; Si -1.04 -1.73 9.79; Si -3.70 -4.12 8.73; Si -0.99 0.73 10.33; Si -3.78 2.09 -9.57; Si 4.33 -4.14 8.71; Si 1.54 1.09 10.40; Si 4.26 -1.53 9.57; Si -3.67 -1.74 9.80; Si 4.23 2.04 -9.53; Co -2.41 0.41 -10.38; Co 2.92 0.33 -10.46; Co -5.01 -2.12 -9.51; Si -3.77 0.74 10.32; Si -1.03 -3.85 -10.37; Si 1.59 -3.88 -10.31; Co -4.94 2.61 9.67; Co 3.06 -3.28 10.35; Si 4.34 0.91 10.40; Co -2.32 -3.56 10.51; Si -0.97 -1.19 -11.23; Si 1.65 -1.40 -11.22; Co 0.24 2.88 -11.22; Co -2.42 2.29 11.18; Co 0.33 -0.66 11.66; Si 4.29 -3.84 -10.18; Si -3.76 -3.85 -10.41; Si -3.79 -1.21 -11.22; Si 1.26 -2.78 11.64; Co 1.65 3.35 11.45; Si 4.24 -1.41 -11.21; Si -1.10 1.22 -12.04; Si 1.55 1.24 -12.03; Si -0.59 3.70 11.61; Si 3.98 3.19 11.43; Si -3.72 1.26 -12.04; Co -5.00 -0.60 11.69; Si -2.33 -2.89 -12.23; Co 3.08 -3.34 -11.97; Si 4.33 1.06 -12.01; Co -5.19 2.96 -11.35; Si 4.86 -2.70 11.61; Si -4.15 3.86 11.56"}, "run_times": ["relaxations with the learned potential PET-MAD, which propose the guest's sites, 3 runs (96 to 174 atoms): 63 to 1,464 s each on 16 vCPUs (AMD EPYC).", "r²SCAN relaxation, 11 runs (96 to 174 atoms): 70 to 1,065 s each on 8 vCPUs (AMD EPYC, Intel Xeon).", "r²SCAN single point, with a search for lower electronic states, in the DFT code, 2 runs (96 atoms): 477 to 517 s each on 8 vCPUs (AMD EPYC).", "PBEsol stresses of the perfect crystal, for its lattice, in the DFT code (3 atoms): 6 s on 16 vCPUs (AMD EPYC).", "PBEsol single point, with a search for lower electronic states, in the DFT code, 2 runs (96 atoms): 156 to 176 s each on 8 vCPUs (AMD EPYC).", "RPBE stresses of the perfect crystal, for its lattice, in the DFT code (3 atoms): 6 s on 16 vCPUs (AMD EPYC).", "RPBE single point, with a search for lower electronic states, in the DFT code, 2 runs (96 atoms): 163 to 234 s each on 8 vCPUs (AMD EPYC).", "r²SCAN single point, with a search for lower electronic states, in the DFT code, 2 runs (174 atoms): 43 to 143 s each on one H200.", "r²SCAN single point, with a search for lower electronic states, in the DFT code, 6 runs (174 atoms): 1,055 to 2,190 s each on 16 vCPUs (AMD EPYC, Intel Xeon).", "PBEsol single point, with a search for lower electronic states, in the DFT code, 6 runs (174 atoms): 22 to 67 s each on one H100.", "RPBE single point, with a search for lower electronic states, in the DFT code, 6 runs (174 atoms): 25 to 65 s each on one H100.", "r²SCAN relaxation (174 atoms): 28 s on one H200.", "r²SCAN relaxation, 6 runs (174 atoms): 32 to 58 s each on one H100.", "r²SCAN single point, with a search for lower electronic states, in the DFT code, 3 runs (174 atoms): 150 to 191 s each on one H100."]}